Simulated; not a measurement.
{"formula": "Sc6RhAg", "space_group": "I4/mmm", "property": "a calculation that gave no result", "of": {"calculation": "magnetocrystalline anisotropy", "settings": {"functional": "r2SCAN", "self-consistent": false}}, "method": {"name": "magnetocrystalline anisotropy, for the crystal as relaxed in r²SCAN", "program": "dft"}, "notes": ["The remaining notes are on the crystal's structure and ground state.", "r²SCAN can give a metal moments that are too large, or that the real one lacks, and can choose the wrong order."], "structure": {"cell": {"a": 4.727, "c": 15.54}, "sites": [["Sc", "4e", 0, 0, 0.2483], ["Sc", "8g", 0, 0.5, 0.1033], ["Rh", "2a", 0, 0, 0], ["Ag", "2b", 0, 0, 0.5]], "relaxed_in": "r²SCAN", "starting_structure": "a calculated one from the Alexandria database"}, "ground_state": {"method": "r²SCAN", "program": "dft", "energy_above_hull_meV_per_atom": 82, "magnetic_order": "antiferromagnetic"}, "notes_on_the_results": {"notes": ["The anisotropy is not settled, since the spins' response to spin–orbit coupling could not be solved."]}, "run_times": {"this_calculation": ["r²SCAN single point with force-theorem magnetic anisotropy, stopped by an error (16 atoms, 128 k-points, spin-polarised): 94 s on 16 vCPUs (Intel Xeon)."]}}